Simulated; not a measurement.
{"formula": "TaNbCrFe", "space_group": "F-43m", "property": "relaxed structure and formation energy", "method": {"name": "r²SCAN", "program": "dft", "known_error": "On magnetic metals in our tests, it missed measured formation enthalpies by 0.08 eV per atom and volumes by 2% on average. Its competing phases and elements may have used any of our builds. Put on one zero, their energies agreed within 0.13 meV per atom in nine of ten, but about one magnetic run in fifty ended in another state."}, "notes": ["A learned potential took the relaxation's first steps, and DFT finished it. No distortion of lower symmetry was looked for, except any that an order of spins or orbitals brings, so the crystal may be unstable against one.", "The values with spin–orbit coupling rest on a further run, with no atom moved and the spins started along c. All the others leave it out.", "The hull is built from a list of measured and predicted phases of these elements, in the same method. Most of those were relaxed by a learned potential and then loosely by DFT, which in a few left the potential's cell as it was.", "In our tests the cohesive energies of 22 transition metals missed by 0.4 eV per atom on average, and a compound carries its elements' errors in proportion.", "The states at the Fermi level are averaged over about 0.1 eV.", "Our list of phases has no other structure of this formula, so none was compared.", "r²SCAN puts the magnetic metals Cr, Fe and Co too low in energy beside many of their compounds, so one that has been made can seem unstable, most of all where that element is among its competing phases. In our tests, the formation energies of CoSb, Co₂P, Zr₂Co, HfCo₂, FeGe, FeSi and Cr₃Si lay about 0.1 to 0.2 eV per atom above measured ones, but those of Pt's alloys with Cr or Fe (CrPt₃, FePt, FePt₃ and Fe₃Pt) lay about as far below.", "r²SCAN can give a metal moments that are too large, or that the real one lacks, and can choose the wrong order."], "values": {"formation_energy_eV_per_atom": 0.064, "energy_above_hull_meV_per_atom": 110, "cohesive_energy_eV_per_atom": 5.57, "band_gap_eV": 0.0, "states_at_fermi_level_per_eV_per_atom": 0.39, "unenhanced_sommerfeld_coefficient_mJ_per_K2_per_mol_of_atoms": 0.91, "density_g_per_cm3": 11.02, "volume_Å3_per_atom": 14.38, "magnetic_order": "antiferromagnetic", "kind_of_order_is_decided_in_this_method": true, "net_moment_μB_per_formula_unit": 0.0, "formation_energy_with_spin_orbit_eV_per_atom": 0.058, "band_gap_with_spin_orbit_eV": 0.0, "states_at_fermi_level_with_spin_orbit_per_eV_per_atom": 0.39, "dimensions_of_bonding": 3, "is_polar": false, "nearest_neighbours_Å": {"Nb–Cr": 2.65, "Ta–Cr": 2.65, "Ta–Fe": 2.65}, "neighbours": {"Ta": "4 Cr at 2.65 Å, 4 Fe at 2.65 Å and 6 Nb at 3.06 Å", "Nb": "4 Cr at 2.65 Å, 4 Fe at 2.65 Å and 6 Ta at 3.06 Å", "Cr": "4 Ta at 2.65 Å, 4 Nb at 2.65 Å and 6 Fe at 3.06 Å", "Fe": "4 Ta at 2.65 Å, 4 Nb at 2.65 Å and 6 Cr at 3.06 Å"}, "lowest_mixture_of_other_formulas": [{"formula": "Ta7Fe6", "space_group": "R-3m", "share_of_atoms": 0.25, "formation_energy_eV_per_atom": -0.089, "structure_is_from": "the Materials Project"}, {"formula": "Ta6Fe7", "space_group": "R-3m", "share_of_atoms": 0.25, "formation_energy_eV_per_atom": -0.094, "structure_is_from": "the Materials Project"}, {"formula": "Cr", "share_of_atoms": 0.25}, {"formula": "Nb", "share_of_atoms": 0.25}], "energy_above_that_mixture_meV_per_atom": 110}, "structure": {"cell": {"a": 6.127}, "sites": [["Ta", "4a", 0, 0, 0], ["Nb", "4b", 0.5, 0.5, 0.5], ["Cr", "4c", 0.25, 0.25, 0.25], ["Fe", "4d", 0.75, 0.75, 0.75]], "relaxed_in": "r²SCAN", "before_relaxation": {"source": "a calculated one from the Alexandria database", "space_group": "F-43m", "cell": {"a": 6.15}, "sites": [["Ta", "4a", 0, 0, 0], ["Nb", "4b", 0.5, 0.5, 0.5], ["Cr", "4c", 0.25, 0.25, 0.25], ["Fe", "4d", 0.75, 0.75, 0.75]]}}, "notes_on_the_results": {"notes": ["The formation energy is relative to bcc Ta, bcc Nb, antiferromagnetic bcc Cr and ferromagnetic bcc Fe."]}, "run_times": {"relaxation_and_ground_state": ["The learned potential PET-OMat, first guess at the structure, which DFT may not use (4 atoms): 6 s on 4 vCPUs (Intel Xeon).", "r²SCAN single point, 16 runs: from 4 s (4 atoms, 8×8×8 k-mesh, light settings) to 48 s (8 atoms, 768 k-points, spin-polarised) on 4 vCPUs (AMD EPYC), summing to 4.2 min.", "r²SCAN single point, 2 runs (16 atoms, 1,024 k-points, spin-polarised): 22 to 76 s each on 16 vCPUs.", "r²SCAN relaxation, 7 runs (4 atoms): from 5 s (9×9×9 k-mesh, 5 steps) to 18 s (8×8×8 k-mesh, spin-polarised, 10 steps) on 4 vCPUs (AMD EPYC), summing to 83 s.", "r²SCAN relaxation, 4 runs (spin-polarised): from 10 s (8 atoms, 256 k-points, 7 steps) to 86 s (16 atoms, 1,024 k-points, 3 steps) on 16 vCPUs, summing to 2.3 min.", "r²SCAN single point (4 atoms, 8×8×8 k-mesh, spin-polarised, light settings): 9 s on 4 vCPUs (AMD EPYC).", "r²SCAN single point with band energies (8 atoms, 768 k-points, bands at 186 k-points, spin-polarised): 27 s on 16 vCPUs (AMD EPYC).", "r²SCAN single point with density of states (8 atoms, 245 k-points, 1,960-point k-mesh for the density of states, spin-polarised): 11 s on 16 vCPUs (AMD EPYC).", "r²SCAN+SOC single point with density of states (8 atoms, 245 k-points, 1,960-point k-mesh for the density of states): 38 s on 16 vCPUs (Intel Xeon).", "Together these used 1.8 vCPU-hours."]}}